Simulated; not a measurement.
{"material": "amorphous SiO₂/largely crystalline HfO₂ with an oxide layer of 50% Al and 50% Sc", "family": "dipole layers between amorphous silica and largely crystalline hafnia", "design": {"dopant": "Sc", "codopant": "Al", "share": 50}, "added_cations_1e14_per_cm2": {"Al": 3.63, "Sc": 3.63}, "method": "Learned potentials made this structure. NEP89 quenched the two films, and PET-MAD relaxed them, and then, with every mass set to 25 u, melted the middle of the stack at 5000 K, held it at 3200 K for 4.5 ps, cooled it to 1400 K in 9 ps and then to 100 K, and relaxed it. r²SCAN at 500 eV (PAW, Γ point, dipole correction) then relaxed it for up to 12 steps, towards 0.12 eV/Å. Atoms tagged 0 stayed where the potentials put them, and those tagged 2 moved as one body. The undoped stacks' and crystalline oxides' values were calculated beforehand in the DFT code, with the same PAW files. A threshold shift is the vacuum step of a blank, which is the same stack with a layer of HfO₂, less this stack's.", "check_against_measurements": "This method missed its check: for six elements, differences between mean shifts were 0.32 V off, where 0.25 was allowed and predicting no change gives 0.44. That supports a large change's direction, and not its size. The other quantities are unchecked. Measured with Al alone, in other stacks: +40 mV for each 10¹⁴/cm² (Suarez-Segovia et al., IEEE Electron Device Letters), and +0.12 V for 0.56 nm of its oxide (Zheng et al., IEEE Transactions on Electron Devices, 2022). Measured with Sc alone, in other stacks: −0.05 V for a whole film of its oxide, with fixed charge taken out (Adachi et al., ECS Transactions 11(4), 157, 2007).", "limits": "There is no silicon channel, gate metal or fixed charge, and the layer was put at the interface by hand. The potentials have no explicit long-range electrostatics. PET-MAD's energies favour large dipoles more than r²SCAN's do, so it probably exaggerates differences between layers. The slab's free faces can set its gap. The melt's height is fixed by an assumed volume for each oxide, which the added thickness mostly repeats.", "note": "This is one small glass. Its step scatters from glass to glass by 0.6 to 1.2 V, depending on the layer, so only the mean of many is a prediction. A state's shares are as the DFT code divides it among the atoms, and another division would give other shares.", "zero_of_the_shifts": "The blank only adds HfO₂ to HfO₂, which should shift nothing, yet its vacuum step lies 0.26 ± 0.05 V from that of the stack with no layer, for an unknown cause. So the zero of these shifts is unsure by about that much, and those from the blank were mostly more negative than the measured ones. This layer's mean shift is negative from the blank and positive from the stack with no layer, so the calculation doesn't show which way it moves a threshold.", "threshold_shift_of_all_cells_V": {"mean": -0.108, "standard_error": 0.071, "cells": 127, "mean_from_the_stack_with_no_layer": 0.156}, "r2SCAN": {"vacuum_step_hafnia_less_silica_eV": -0.518, "slab_gap_eV": 4.432, "highest_filled_state_shares": {"O": 0.95, "Si": 0.0, "Hf": 0.05, "Sc": 0.0, "Al": 0.0}, "lowest_empty_state_shares": {"O": 0.45, "Si": 0.01, "Hf": 0.49, "Sc": 0.05, "Al": 0.01}, "threshold_shift_V": -1.075, "largest_force_left_eV_per_angstrom": 0.112, "dopants": {"Al": {"effective_coordination_number": 4.37, "oxygen_bond_angstrom": 1.799, "share_of_its_oxygens_on_Si": 0.4, "share_of_its_oxygens_on_Hf": 0.6}, "Sc": {"effective_coordination_number": 4.86, "oxygen_bond_angstrom": 2.081, "share_of_its_oxygens_on_Si": 0.16, "share_of_its_oxygens_on_Hf": 0.89}}, "Si_O_Si_bridges": 43, "oxygens_on_one_Si": 10, "O_O_bonds": 0}, "structure_from_the_learned_potentials": {"cell_angstrom": [10.5, 10.5, 29.0], "elements": "O O O Si O O Si O O Si Si Si O O Si Si O Si O Si O Si Si Si O O Si O Si O O O Si Si O O Si O O Si O O Si O O O O O O O O O O Si O Si Si O O Si O O O O O O O O Si O O O O O O O Hf Hf Hf Hf Hf Hf O Hf O Hf O O O O Hf O Hf O O O Hf O O Hf O O O O O O Hf Hf O O O O Hf Hf O O O O O O O O O O Hf O O O O O Hf Hf Hf Hf O Hf O Hf O O O O O Hf Sc Sc Al O Al O Sc O O Sc O O O O O Al Al O O O", "tags": "10010000100000111011110111110010001010000100001011110011000110000111010121122221211111121222112222112211111121212121211121222121221122221212122111111111111111111111", "positions_angstrom": [[10.119, 1.817, 13.286], [1.394, 6.51, 7.708], [8.62, 4.161, 5.45], [0.567, 6.378, 11.302], [8.257, 10.079, 8.99], [5.277, 7.773, 5.922], [3.845, 8.242, 6.49], [9.301, 0.424, 6.888], [5.04, 8.207, 10.553], [4.896, 7.31, 9.2], [1.675, 0.043, 9.076], [8.517, 4.153, 8.578], [9.757, 8.275, 7.622], [2.667, 0.768, 8.039], [7.565, 0.674, 10.074], [0.976, 4.387, 16.198], [2.879, 8.187, 16.318], [6.628, 7.547, 6.776], [4.356, 5.86, 9.834], [2.392, 10.475, 12.232], [4.002, 2.317, 10.152], [6.157, 0.764, 12.63], [4.367, 3.67, 6.493], [4.572, 8.115, 12.137], [8.824, 1.156, 10.987], [10.012, 5.201, 11.591], [8.45, 4.89, 11.5], [1.252, 10.133, 13.296], [2.022, 5.938, 6.325], [6.277, 7.185, 8.343], [6.528, 0.014, 11.222], [3.202, 4.806, 6.358], [3.911, 0.792, 7.028], [8.727, 9.536, 7.539], [5.341, 2.141, 12.397], [3.847, 7.892, 8.094], [8.838, 1.978, 12.385], [3.892, 2.138, 6.07], [4.679, 3.568, 8.082], [0.535, 7.675, 8.428], [0.061, 2.708, 6.619], [7.473, 5.9, 12.228], [7.195, 4.681, 6.12], [7.486, 8.92, 6.708], [1.434, 8.998, 8.672], [0.747, 5.16, 5.608], [3.161, 0.067, 15.805], [3.81, 9.864, 6.247], [0.118, 7.2, 9.95], [6.639, 2.021, 9.664], [5.766, 10.494, 13.981], [2.856, 1.562, 12.469], [7.202, 4.192, 7.658], [10.064, 4.243, 6.27], [5.69, 7.89, 13.291], [3.454, 5.564, 11.162], [5.148, 2.332, 9.011], [7.341, 6.294, 6.059], [0.371, 0.977, 8.874], [3.926, 2.51, 11.737], [2.048, 10.488, 10.643], [2.702, 7.331, 5.736], [9.688, 4.899, 7.721], [8.979, 2.593, 8.695], [5.714, 4.137, 5.642], [1.907, 5.57, 10.807], [3.74, 4.136, 12.049], [8.09, 4.844, 9.93], [9.943, 1.676, 7.743], [3.74, 6.703, 12.261], [5.21, 1.019, 8.024], [3.654, 9.432, 12.428], [10.081, 0.957, 23.55], [0.732, 1.693, 19.257], [4.937, 5.02, 17.744], [1.332, 3.35, 21.534], [3.084, 4.767, 22.015], [1.331, 2.105, 23.122], [8.337, 7.349, 23.125], [2.83, 1.969, 16.337], [6.584, 4.768, 22.014], [10.236, 1.042, 17.764], [6.57, 7.469, 19.55], [8.311, 8.704, 19.435], [1.078, 9.81, 17.8], [6.862, 0.641, 17.845], [1.714, 5.136, 17.5], [8.343, 8.599, 21.542], [6.062, 4.726, 14.66], [1.333, 5.878, 21.735], [10.084, 10.013, 22.028], [1.335, 8.599, 21.542], [1.319, 3.592, 19.192], [8.62, 7.387, 17.934], [10.087, 8.646, 23.504], [3.083, 8.648, 23.498], [8.333, 2.102, 23.12], [3.081, 3.4, 23.49], [0.273, 8.367, 15.535], [6.721, 6.285, 17.886], [10.082, 3.398, 23.495], [4.832, 0.629, 21.731], [10.122, 9.425, 19.96], [6.992, 7.046, 16.013], [8.732, 9.97, 17.746], [2.961, 7.489, 19.063], [4.84, 8.701, 19.305], [6.897, 6.469, 14.031], [4.835, 5.882, 21.727], [4.982, 10.162, 17.878], [6.58, 3.399, 23.486], [6.521, 4.582, 19.883], [3.081, 10.016, 22.024], [8.614, 8.438, 16.086], [3.088, 6.205, 23.543], [3.016, 4.538, 19.927], [8.335, 0.626, 21.736], [10.087, 4.462, 19.803], [0.249, 5.46, 15.272], [5.871, 2.371, 18.234], [3.082, 0.959, 23.546], [5.047, 7.614, 17.537], [1.33, 0.627, 21.737], [4.83, 3.355, 21.531], [6.582, 10.016, 22.023], [7.662, 4.534, 17.485], [6.584, 6.205, 23.542], [0.744, 0.757, 15.843], [8.338, 3.35, 21.534], [8.335, 5.878, 21.731], [3.333, 6.427, 17.196], [4.737, 3.662, 19.281], [4.831, 2.105, 23.116], [4.836, 7.352, 23.121], [10.083, 6.203, 23.547], [10.084, 4.765, 22.019], [8.954, 10.156, 14.8], [1.334, 7.35, 23.126], [3.579, 5.857, 15.342], [6.586, 8.647, 23.495], [3.167, 9.918, 19.941], [4.834, 8.604, 21.539], [6.58, 0.959, 23.544], [1.591, 8.879, 19.467], [8.292, 3.662, 19.295], [4.695, 9.26, 16.082], [0.069, 6.982, 14.359], [0.327, 3.147, 17.135], [10.494, 0.418, 14.251], [8.279, 3.448, 12.172], [6.314, 3.453, 16.37], [4.492, 2.741, 15.609], [2.062, 3.541, 15.265], [4.025, 4.32, 14.412], [6.824, 9.656, 16.157], [0.726, 7.124, 12.722], [7.23, 1.698, 16.054], [7.598, 1.305, 13.258], [8.792, 7.237, 14.358], [7.322, 0.38, 14.88], [1.643, 9.468, 16.124], [8.497, 1.821, 18.56], [6.718, 10.008, 19.747], [3.094, 2.639, 18.185]]}, "structure_after_r2SCAN": {"cell_angstrom": [10.5, 10.5, 29.0], "elements": "O O O Si O O Si O O Si Si Si O O Si Si O Si O Si O Si Si Si O O Si O Si O O O Si Si O O Si O O Si O O Si O O O O O O O O O O Si O Si Si O O Si O O O O O O O O Si O O O O O O O Hf Hf Hf Hf Hf Hf O Hf O Hf O O O O Hf O Hf O O O Hf O O Hf O O O O O O Hf Hf O O O O Hf Hf O O O O O O O O O O Hf O O O O O Hf Hf Hf Hf O Hf O Hf O O O O O Hf Sc Sc Al O Al O Sc O O Sc O O O O O Al Al O O O", "tags": "10010000100000111011110111110010001010000100001011110011000110000111010121122221211111121222112222112211111121212121211121222121221122221212122111111111111111111111", "positions_angstrom": [[10.301, 2.033, 13.032], [1.394, 6.51, 7.708], [8.62, 4.161, 5.45], [0.686, 6.462, 11.265], [8.257, 10.079, 8.99], [5.277, 7.773, 5.922], [3.845, 8.242, 6.49], [9.301, 0.424, 6.888], [5.042, 8.27, 10.496], [4.896, 7.31, 9.2], [1.675, 0.043, 9.076], [8.517, 4.153, 8.578], [9.757, 8.275, 7.622], [2.667, 0.768, 8.039], [7.593, 0.706, 10.047], [1.398, 4.794, 16.008], [3.273, 8.612, 16.075], [6.628, 7.547, 6.776], [4.447, 5.858, 9.83], [2.516, 10.546, 12.191], [4.025, 2.338, 10.159], [6.283, 0.875, 12.608], [4.367, 3.67, 6.493], [4.689, 8.199, 12.1], [8.875, 1.236, 10.888], [10.161, 5.28, 11.635], [8.587, 5.041, 11.454], [1.407, 10.239, 13.287], [2.022, 5.938, 6.325], [6.277, 7.185, 8.343], [6.594, 0.061, 11.228], [3.202, 4.806, 6.358], [3.911, 0.792, 7.028], [8.727, 9.536, 7.539], [5.441, 2.229, 12.363], [3.847, 7.892, 8.094], [8.951, 2.131, 12.232], [3.892, 2.138, 6.07], [4.679, 3.568, 8.082], [0.535, 7.675, 8.428], [0.061, 2.708, 6.619], [7.692, 6.147, 12.128], [7.195, 4.681, 6.12], [7.486, 8.92, 6.708], [1.434, 8.998, 8.672], [0.747, 5.16, 5.608], [3.494, 0.512, 15.586], [3.81, 9.864, 6.247], [0.116, 7.198, 9.924], [6.65, 2.041, 9.638], [5.968, 10.672, 14.012], [2.946, 1.626, 12.447], [7.202, 4.192, 7.658], [10.064, 4.243, 6.27], [5.888, 8.107, 13.166], [3.556, 5.621, 11.166], [5.148, 2.332, 9.011], [7.341, 6.294, 6.059], [0.371, 0.977, 8.874], [4.01, 2.58, 11.737], [2.106, 10.516, 10.624], [2.702, 7.331, 5.736], [9.688, 4.899, 7.721], [8.979, 2.593, 8.695], [5.714, 4.137, 5.642], [2.025, 5.667, 10.766], [3.853, 4.206, 12.017], [8.2, 4.948, 9.895], [9.943, 1.676, 7.743], [3.931, 6.736, 12.274], [5.21, 1.019, 8.024], [3.774, 9.515, 12.395], [10.561, 1.54, 23.299], [1.219, 2.172, 19.052], [5.384, 5.455, 17.51], [1.812, 3.933, 21.283], [3.565, 5.35, 21.765], [1.812, 2.688, 22.871], [8.818, 7.932, 22.874], [3.249, 2.395, 16.19], [7.064, 5.351, 21.764], [10.678, 1.458, 17.605], [7.006, 8.007, 19.37], [8.776, 9.196, 19.216], [1.544, 10.272, 17.55], [7.283, 1.092, 17.676], [2.146, 5.581, 17.272], [8.823, 9.182, 21.292], [6.46, 5.065, 14.49], [1.814, 6.461, 21.484], [10.565, 10.596, 21.777], [1.816, 9.182, 21.291], [1.786, 4.076, 18.992], [9.058, 7.79, 17.803], [10.568, 9.229, 23.254], [3.563, 9.23, 23.247], [8.813, 2.685, 22.869], [3.562, 3.983, 23.24], [0.611, 8.687, 15.431], [7.131, 6.693, 17.802], [10.562, 3.981, 23.245], [5.313, 1.212, 21.48], [10.577, 10.033, 19.698], [7.396, 7.381, 15.885], [9.158, 10.396, 17.524], [3.387, 8.009, 18.847], [5.28, 9.212, 19.079], [7.225, 6.825, 13.93], [5.315, 6.465, 21.476], [5.367, 10.668, 17.658], [7.061, 3.982, 23.235], [6.997, 5.175, 19.608], [3.562, 10.599, 21.773], [8.992, 8.774, 15.948], [3.568, 6.788, 23.293], [3.487, 5.091, 19.672], [8.816, 1.208, 21.485], [10.557, 4.99, 19.55], [0.597, 5.808, 15.085], [6.355, 2.841, 18.086], [3.563, 1.542, 23.296], [5.47, 8.061, 17.362], [1.811, 1.21, 21.486], [5.311, 3.938, 21.281], [7.063, 10.599, 21.773], [8.118, 4.962, 17.263], [7.065, 6.788, 23.292], [1.02, 1.158, 15.628], [8.819, 3.933, 21.283], [8.816, 6.461, 21.481], [3.771, 6.884, 17.016], [5.183, 4.144, 19.068], [5.312, 2.688, 22.865], [5.316, 7.934, 22.871], [10.564, 6.786, 23.297], [10.565, 5.348, 21.769], [9.231, 10.452, 14.627], [1.815, 7.933, 22.875], [4.031, 6.275, 15.183], [7.066, 9.23, 23.245], [3.628, 10.463, 19.696], [5.314, 9.187, 21.289], [7.061, 1.542, 23.293], [2.06, 9.42, 19.241], [8.771, 4.132, 19.052], [5.058, 9.707, 15.875], [0.385, 7.336, 14.223], [0.785, 3.556, 16.944], [10.723, 0.742, 14.11], [8.328, 3.583, 12.063], [6.762, 3.875, 16.182], [4.899, 3.131, 15.462], [2.492, 3.955, 15.075], [4.407, 4.715, 14.266], [7.206, 9.984, 16.079], [0.972, 7.344, 12.564], [7.6, 2.066, 15.85], [7.741, 1.455, 13.136], [9.125, 7.601, 14.167], [7.622, 0.664, 14.788], [2.006, 9.876, 15.863], [8.95, 2.266, 18.353], [7.174, 10.522, 19.529], [3.572, 3.122, 18.012]]}, "run_times": ["melt and quench of 2 cells with the learned potential PET-MAD, 64 runs (164 atoms): 2,060 to 5,225 s each on 4 vCPUs (AMD EPYC, Intel Xeon).", "r²SCAN relaxation, 128 runs (164 atoms): 98 to 963 s each on 16 vCPUs (AMD EPYC, Intel Xeon).", "HSE06 single point, 4 runs (164 atoms): 377 to 1,376 s each on 16 vCPUs (AMD EPYC, Intel Xeon)."]}